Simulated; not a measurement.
{"formula": "Ba3PdSn2O9", "space_group": "P-3m1", "property": "effective masses", "method": {"name": "r²SCAN without spin–orbit coupling or phonons, as the bare bands' conductivity masses, averaged over each edge's carriers at 300 K", "program": "The DFT code and BoltzTraP2 26.3.1"}, "notes": ["A carrier's mass is the harmonic mean over directions.", "The distance to the next band is the least at one k-point, among the states within 0.1 eV of the edge.", "The remaining notes are on the crystal's structure and ground state.", "The gap of an oxide of Zn, Cd, In or tetravalent Sn in r²SCAN is often half the real one."], "caution": "Some of these results are doubtful; see the notes after them.", "values": {"electron_mass_mₑ": 0.47, "electron_masses_by_direction_mₑ": {"in the ab plane": 0.44, "along c": 0.53}, "electron_density_of_states_mass_mₑ": 1.1, "effective_density_of_conduction_states_at_300_K_per_cm3": 2.8e+19, "conduction_bottom_at": "L", "distance_to_the_next_conduction_band_eV": 1.35, "hole_mass_mₑ": 5.4, "hole_masses_by_direction_mₑ": {"in the ab plane": 5.6, "along c": 5.0}, "hole_density_of_states_mass_mₑ": 13, "effective_density_of_valence_states_at_300_K_per_cm3": 1.1e+21, "valence_top_at": "L", "distance_to_the_next_valence_band_eV": 0.0}, "structure": {"cell": {"a": 5.794, "c": 7.095}, "sites": [["Ba", "1a", 0, 0, 0], ["Ba", "2d", "1/3", "2/3", 0.3405], ["Pd", "1b", 0, 0, 0.5], ["Sn", "2d", "1/3", "2/3", 0.8332], ["O", "3e", 0.5, 0, 0], ["O", "6i", 0.1651, 0.8349, 0.6661]], "relaxed_in": "r²SCAN", "starting_structure": "a calculated one from the Alexandria database"}, "ground_state": {"method": "r²SCAN", "program": "dft", "energy_above_hull_meV_per_atom": 57, "magnetic_order": "none"}, "notes_on_the_results": {"notes": ["The gap of these bands, 0.63 eV, is well under HSE06's with spin–orbit coupling, 1.76, so their edges may be other states than the real ones, or have other shapes."], "on_the_method": {"known_error": "We have no test on bands as narrow as its holes', whose masses depend strongly on the functional, and whose real carriers often hop as small polarons."}}, "run_times": {"this_property": ["r²SCAN single point with band energies (15 atoms, 135 k-points, bands at 38 k-points): 19 s on 4 vCPUs (AMD EPYC).", "r²SCAN single point with band energies, 5 runs (15 atoms, 135 k-points): from 12 s (bands at 253 k-points) to 21 s (bands at 266 k-points) on 16 vCPUs (AMD EPYC), summing to 88 s.", "BoltzTraP2, band interpolation and Boltzmann transport (15 atoms, 7 bands, 750 irreducible k-points): 43 s on 4 vCPUs (AMD EPYC).", "Together these used 28 vCPU-minutes."]}}